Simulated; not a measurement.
{"formula": "Ti3Pt4As4", "space_group": "I-42m", "property": "spin–orbit splittings at the band edges", "method": {"name": "r²SCAN with spin–orbit coupling", "program": "dft", "known_error": "In our tests on 11 semiconductors with no atom heavier than tellurium, r²SCAN's split-off energies were typically 5% under the measured ones (in Carrier and Wei, arXiv:cond-mat/0403409), while its gaps are usually too narrow, and its spin splittings have had only one test against measurement (Sakano et al., arXiv:1205.3005)."}, "notes": ["The bands, and so the gap, were made self-consistent with spin–orbit coupling, with no atom moved.", "Coordinates of k are in the reciprocal axes of the conventional cell.", "The remaining notes are on the crystal's structure and ground state.", "With spin–orbit coupling a gap in r²SCAN is usually too narrow, so it needn't be nearer the real one than the gap without."], "structure": {"cell": {"a": 5.975, "c": 11.645}, "sites": [["Ti", "2a", 0, 0, 0], ["Ti", "4d", 0, 0.5, 0.25], ["Pt", "8i", 0.2378, 0.2378, 0.1302], ["As", "4c", 0, 0.5, 0], ["As", "4e", 0, 0, 0.2624]], "relaxed_in": "r²SCAN", "starting_structure": "a calculated one from the Open Quantum Materials Database"}, "values": {"r²SCAN_gap_without_the_coupling_eV": 0.96, "r²SCAN_gap_with_the_coupling_eV": 0.85, "valence_top_at": "Γ", "conduction_bottom_at": "zone-boundary point k = (0, 0, 1)", "valence_split_off_energy_eV": 0.52, "valence_spin_splitting_meV": 0, "valence_spin_splitting_coefficient_α_eV_Å": "under 0.05", "conduction_spin_splitting_meV": 0}, "ground_state": {"method": "r²SCAN", "program": "dft", "energy_above_hull_meV_per_atom": 46, "magnetic_order": "none"}, "notes_on_the_results": {"notes": ["Without the coupling, the valence edge at Γ has three levels within 108 meV. With it, the second pair of levels there lies 88 meV lower than the first, and the third 574 meV lower. That fits one threefold level which the crystal field has split, with a split-off energy of 523 meV, though the levels' orbitals weren't examined.", "Without the coupling, the conduction edge isn't a threefold level that lies clear of the other bands, so it gets no split-off energy.", "Spins at the valence edge: the band's two branches lie within 1 meV of each other. Near Γ they have no splitting that is linear in k, or one with a coefficient under 0.05 eV Å. The fit gives about 0.023, which is too small to be resolved here.", "Spins at the conduction edge: the band's two branches lie within 1 meV of each other. At the zone-boundary point k = (0, 0, 1) the level is fourfold, or nearly, so no one linear coefficient describes it.", "The remaining notes are on the crystal's structure and ground state.", "At its size, the gap in r²SCAN is typically 20 to 40% too narrow, by our tests, and can be under half the real one."]}, "run_times": {"this_property": ["r²SCAN+SOC single point with band energies (11 atoms, 75 k-points, with a search for the band edges over many further k-points): 35 s on 16 vCPUs (AMD EPYC)."]}}